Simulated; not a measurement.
{"formula": "La2ZrS5", "space_group": "Pnma", "property": "band gap", "method": {"name": "HSE06, without phonons or spin–orbit coupling, but for the values that name the coupling", "program": "dft", "known_error": "In our tests on 150 semiconductors to which it gave 1 to 4 eV, HSE06 missed the measured gap by 0.3 eV on average, and was up to about 1 eV too narrow in ionic ones."}, "values": {"band_gap_eV": 1.87, "gap_type": "direct", "valence_top_at": "Γ", "conduction_bottom_at": "Γ", "least_direct_gap_eV": 1.87, "band_gap_with_spin_orbit_eV": 1.86}, "structure": {"cell": {"a": 11.599, "b": 8.224, "c": 7.445}, "sites": [["La", "8d", 0.1724, 0.0013, 0.0529], ["Zr", "4c", 0.0093, 0.25, 0.5729], ["S", "4c", 0.0046, 0.25, 0.9417], ["S", "4c", 0.19, 0.25, 0.3576], ["S", "4c", 0.2932, 0.25, 0.8368], ["S", "8d", 0.0762, 0.5339, 0.6739]], "relaxed_in": "r²SCAN", "starting_structure": "a measured one from the Crystallography Open Database"}, "ground_state": {"method": "r²SCAN", "program": "dft", "energy_above_hull_meV_per_atom": 0, "band_gap_eV": 1.42, "magnetic_order": "none"}, "notes_on_the_results": {"notes": ["The gap with spin–orbit coupling is HSE06's, less the 0.01 eV that the coupling takes from the gap in r²SCAN on this structure."]}, "run_times": {"this_property": ["HSE06 single point (32 atoms, 18 k-points): 22 s on 32 vCPUs (AMD EPYC).", "r²SCAN+SOC single point with band energies (32 atoms, 18 k-points, with a search for the band edges over many further k-points): 63 s on 16 vCPUs (AMD EPYC).", "Together these used 29 vCPU-minutes.", "Of these, the runs added for a study of the band edges with spin–orbit coupling (methods run: r²SCAN+SOC) used 17 vCPU-minutes.", "A calculation may also rest on runs that weren't added for it."]}}